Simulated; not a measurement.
{"formula": "Ta2Fe5SiB2", "space_group": "P4/mbm", "property": "orbital make-up of the electronic states", "method": {"name": "r²SCAN, with Löwdin's projections of the states", "program": "our DFT code", "known_error": "In our tests on 61 crystals, our DFT code and VASP agreed within 0.05 eV on a centre and 1 point on a share nine times in ten, but another choice of orbitals often changes a share by 10 to 60% of itself, and typically moves a centre by 0.1 eV, or by 0.3 for an early metal's d and 0.7 for a metal's p."}, "notes": ["Our DFT code projects the states on free atoms' orbitals, made orthogonal by Löwdin's method, and our own script averages over energy, so counts and shares are approximate.", "A shell's centre is the mean energy of the middle 80% of its filled states, over all its element's atoms, and its marks are the means around their 10% and 90% points. Its count includes its share of the bonds, so a formally empty shell has one too.", "Energies are from the Fermi level, and states are counted down to −12 eV, or −17 for Ta 5d, Si 3p and B 2p. A shell may have gaps between its marks, so its centre is a mean and needn't be a level. Weight in a distant band can pull a mark far out, and the centre too.", "Densities of states are of both spins, and are converged to about 5%, except beside narrow peaks and in dips. Those at the Fermi level are averaged over about 0.1 eV, so beside a steep edge they take in its tail.", "The rest of the states lies in shells that aren't named, such as most elements' outer s, or in no orbital, as between the atoms. Most metals' empty p shells aren't projected on, so their neighbours' counts and shares take in part of that weight.", "These states are calculated without spin–orbit coupling, which would split Ta 5d.", "The remaining notes are on the crystal's structure and ground state.", "r²SCAN puts the magnetic metals Cr, Fe and Co too low in energy beside many of their compounds, so one that has been made can seem unstable, most of all where that element is among its competing phases."], "structure": {"cell": {"a": 8.575, "c": 2.848}, "sites": [["Ta", "4g", 0.1764, 0.6764, 0], ["Fe", "2c", 0, 0.5, 0.5], ["Fe", "8j", 0.0673, 0.2146, 0.5], ["Si", "2a", 0, 0, 0], ["B", "4g", 0.3778, 0.8778, 0]], "relaxed_in": "r²SCAN", "starting_structure": "a calculated one from the Alexandria database"}, "values": {"filled_shells": {"Ta 5d": {"electrons_per_atom": 3.9, "centre_eV": -3.37, "lower_mark_eV": -6.7, "upper_mark_eV": -1.3}, "Fe 3d": {"electrons_per_atom": 7.0, "centre_eV": -2.18, "lower_mark_eV": -4.8, "upper_mark_eV": -0.7}, "Si 3p": {"electrons_per_atom": 2.9, "centre_eV": -4.61, "lower_mark_eV": -7.7, "upper_mark_eV": -2.2}, "B 2p": {"electrons_per_atom": 2.7, "centre_eV": -4.58, "lower_mark_eV": -7.1, "upper_mark_eV": -2.3}}, "states_at_the_fermi_level_per_eV_per_atom": 0.29, "mean_states_per_eV_per_atom_in_ranges_from_the_fermi_level": {"−1.5 to 0 eV": 0.96, "−0.3 to 0 eV": 0.34, "0 to 0.3 eV": 0.19, "0 to 1.5 eV": 0.68}, "shares_at_the_fermi_level_percent": {"Fe 3d": 70, "Ta 5d": 18, "B 2p": 4, "Si 3p": 1, "the rest": 7}, "states_at_the_fermi_level_per_eV_per_atom_of_its_element": {"Ta 5d": 0.27, "Fe 3d": 0.41, "Si 3p": 0.039, "B 2p": 0.059}}, "ground_state": {"method": "r²SCAN", "program": "our DFT code", "energy_above_hull_meV_per_atom": 96, "magnetic_order": "none"}, "notes_on_the_results": {"notes": ["Within 1.5 eV of the Fermi level the density of states, per eV and atom and averaged over about 0.1 eV, is highest (1.56) at −0.95 eV. It stays above half of that from −2.63 to −0.53 eV, which reaches beyond those 1.5 eV. Within 1.5 eV of the Fermi level it is lowest (0.14) at +0.20 eV."]}, "run_times": {"this_property": ["Our DFT code, r²SCAN single point with density of states (20 atoms, 192 k-points, 1,472-point k-mesh for the density of states): 50 s on 16 vCPUs (AMD EPYC)."]}}